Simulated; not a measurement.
{"formula": "Gd2In", "space_group": "P6_3/mmc", "property": "Mössbauer parameters", "of": {"nucleus": "155Gd"}, "method": {"name": "r²SCAN", "program": "dft", "known_error": "In our tests its isomer shifts missed 17 measured ones by 0.02 mm/s on average, of a range of 0.7."}, "notes": ["The parameters are for atoms at rest. Velocities are for the γ ray of 86.5 keV. The coupling is eQVzz, for the ground level's tabulated quadrupole moment Q of +1270 mb (Stone, IAEA, INDC(NDS)-0833, 2021). A site's number counts its element's sites in the structure's order.", "The isomer shift is against a source in SmPd₃, from the density at the nucleus by a straight line that is fitted to the measured shifts of 17 sites. Thirteen of those sites are in closely related silicides, and none is in an oxide. In our tests on three metals, Vzz was 0.4 to 1.6 times the measured one.", "Spin–orbit coupling is left out, which can move the gradients at and beside Gd and In. In our tests it moved some heavy elements' by next to nothing, and Bi's in Bi₂Se₃ by over half.", "The gradients are those of the magnetic state, whose order, uneven filling of the orbitals or slight distortion can give a site a gradient or an asymmetry that the structure's symmetry forbids.", "The remaining notes are on the crystal's structure and ground state.", "r²SCAN can choose the wrong magnetic order in a metal."], "caution": "The crystal's structure or ground state is in some doubt; see the notes after the results.", "values": {"sites": {"Gd1": {"isomer_shift_mm_per_s": 0.23, "quadrupole_coupling_mm_per_s": 1.12, "Vzz_1e21_V_per_m2": 2.55, "asymmetry": 0, "Vzz_axis": "along c (towards a neighbouring Gd)"}, "Gd2": {"isomer_shift_mm_per_s": 0.35, "quadrupole_coupling_mm_per_s": 0.94, "Vzz_1e21_V_per_m2": 2.13, "asymmetry": 0, "Vzz_axis": "along c (towards a neighbouring In)"}}, "mean_isomer_shift_mm_per_s": 0.29}, "structure": {"cell": {"a": 5.438, "c": 6.762}, "sites": [["Gd", "2a", 0, 0, 0], ["Gd", "2c", "1/3", "2/3", 0.25], ["In", "2d", "1/3", "2/3", 0.75]], "relaxed_in": "r²SCAN", "starting_structure": "a measured one from the Crystallography Open Database"}, "ground_state": {"method": "r²SCAN", "program": "dft", "energy_above_hull_meV_per_atom": 0, "magnetic_order": "ferromagnetic", "kind_of_order_is_decided_in_this_method": false}, "notes_on_the_results": {"notes": ["No hyperfine field is given, since in our tests at Eu and Gd its contact part was 3 to 8 times the whole measured field.", "The remaining notes are on the crystal's structure and ground state.", "The magnetic order is undecided, since the lowest states are too close to rank with confidence."]}, "run_times": {"this_property": ["r²SCAN single point with electric field gradients, 2 runs (6 atoms, spin-polarised): 36 s (1,440 k-points) and 47 s (2,700 k-points) on 16 vCPUs (AMD EPYC)."]}}